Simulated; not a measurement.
{"formula": "Rb3BaBi(P2O7)2", "space_group": "P2_1", "property": "refractive index and optical absorption", "method": {"name": "r²SCAN by independent particles, moved to HSE06's gap, without excitons, local fields, phonons or spin–orbit coupling", "program": "dft", "known_error": "In our tests on 54 crystals with direct gaps over 1.2 eV, it missed the refractive index measured below the gap by 3% on average, while Abbe numbers were about a quarter too high, and absorption near the edge was often only half the measured."}, "notes": ["If p, d or f levels of Bi form a band edge, spin–orbit coupling mixes them, which can brighten a weak or forbidden transition, though not one that parity forbids.", "The onsets share the error of HSE06's gap. In our tests on 56 compounds of Tl, Pb or Bi, HSE06 without spin–orbit coupling missed the measured gap by 0.5 eV on average, and was usually too wide.", "Coordinates of k are in the reciprocal axes of the conventional cell.", "The remaining notes are on the crystal's structure and ground state.", "With spin–orbit coupling a gap in r²SCAN is usually too narrow, so it needn't be nearer the real one than the gap without."], "caution": "Some of these results are doubtful; see the notes after them.", "structure": {"cell": {"a": 8.928, "b": 9.922, "c": 9.114, "beta": 106.67}, "sites": [["Rb", "2a", 0.0164, 0, 0.2389], ["Rb", "2a", 0.1852, 0.052, 0.7967], ["Rb", "2a", 0.3219, 0.661, 0.1907], ["Ba", "2a", 0.2552, 0.3268, 0.4782], ["Bi", "2a", 0.5014, 0.6379, 0.7731], ["P", "2a", 0.1265, 0.3092, 0.0889], ["P", "2a", 0.178, 0.7068, 0.5615], ["P", "2a", 0.368, 0.3694, 0.9334], ["P", "2a", 0.3807, 0.93, 0.5228], ["O", "2a", -0.0037, 0.7608, 0.0506], ["O", "2a", 0.0036, 0.6903, 0.5092], ["O", "2a", 0.0765, 0.4019, 0.1972], ["O", "2a", 0.2106, 0.8585, 0.507], ["O", "2a", 0.2285, 0.193, 0.1785], ["O", "2a", 0.2466, 0.7062, 0.7381], ["O", "2a", 0.248, 0.4073, 0.0293], ["O", "2a", 0.2721, 0.6087, 0.4948], ["O", "2a", 0.2743, 0.3526, 0.7686], ["O", "2a", 0.3578, 0.0752, 0.5603], ["O", "2a", 0.4175, 0.9098, 0.3714], ["O", "2a", 0.4497, 0.2386, 0.0016], ["O", "2a", 0.484, 0.4855, 0.9608], ["O", "2a", 0.4999, 0.3553, 0.3468]], "relaxed_in": "r²SCAN", "starting_structure": "a measured one from the Crystallography Open Database"}, "values": {"refractive_index_at_long_wavelengths": 1.64, "electronic_permittivity": 2.68, "refractive_index_at_589_nm": 1.65, "refractive_index_at_589_nm_by_polarisation": {"at 31° from c": 1.65, "along b": 1.65, "at 48° from a": 1.67}, "birefringence_at_long_wavelengths": 0.02, "birefringence_at_589_nm": 0.022, "abbe_number": 53, "onset_of_direct_absorption_at_1_per_μm_eV": 6.43, "onset_above_band_gap_eV": 0.06, "onset_of_direct_absorption_at_10_per_μm_eV": 6.47, "direct_absorption_at_589_nm_per_μm": 0, "efficiency_of_an_ideal_solar_cell_0.5_μm_thick_by_direct_absorption_percent": 0.0}, "ground_state": {"method": "r²SCAN", "program": "dft", "energy_above_hull_meV_per_atom": 0, "magnetic_order": "none"}, "notes_on_the_results": {"notes": ["Every transition is moved up by 0.93 eV, which makes the least direct gap 6.43 eV, as in HSE06. The band gap in HSE06 is 6.36 eV, and without phonons nothing is absorbed between the two.", "The transition across r²SCAN's least direct gap, at the zone-boundary point k = (0.5, 0, 0), is weak: its Kane energy 2|p|²/m is 0.42 eV, as a mean over polarisations. The first transition at that point whose mean Kane energy is 1 eV or more lies 0.17 eV higher. But absorption is strong just above that gap, so the transition across the least direct gap doesn't describe the edge.", "Up to 13 eV, the mean ε₂, smoothed by 0.1 eV, has peaks of 1.8 at 7.0 eV, 1.6 at 8.4 eV and 2.4 at 10.7 eV.", "Spin–orbit coupling, which is left out, narrows the least direct gap by 1.25 eV, and may move the onsets by as much.", "The remaining notes are on the crystal's structure and ground state.", "The ground state's band edges weren't searched for again with spin–orbit coupling, so its gap with that may be too wide.", "Without spin–orbit coupling, a wide gap in r²SCAN of an oxide of Bi is typically within about 10% of the measured edge of absorption."]}, "run_times": {"this_property": ["HSE06 single point with band energies (46 atoms, 8 k-points, bands at 4 k-points): 84 s on 32 vCPUs (Intel Xeon).", "r²SCAN single point with independent-particle optics (46 atoms, 24 k-points, 321 bands, k·p interpolation between the k-points): 99 s on 16 vCPUs (Intel Xeon).", "r²SCAN single point with independent-particle optics (46 atoms, 24 k-points, 1 k-point for the optics, 104 empty bands): 39 s on 16 vCPUs (AMD EPYC).", "Together these used 82 vCPU-minutes."]}}